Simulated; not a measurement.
{"formula": "SrSnSiO5", "space_group": "C2/c", "property": "lattice thermal conductivity", "of": {"temperature_K": 300}, "method": {"name": "the phonons' Boltzmann equation with three-phonon, four-phonon and isotope scattering, and wave-like tunnelling between branches, on forces from r²SCAN", "program": "The DFT code, phono3py 4.13 and FourPhonon 1.3, with our own scripts for the force constants", "known_error": "In our test of r²SCAN near 300 K on 44 crystals that are bonded in three dimensions, it lay typically 13% above single crystals' measured values and 50% above polycrystals', and one in ten was off by a factor of 2."}, "notes": ["The crystal is taken as perfectly ordered, and any mixing of its elements on one kind of site, as in a solid solution, would usually lower the conductivity, and greatly if their masses differ widely.", "The conductivity is a mean over directions, for the perfect lattice as it is at 0 K, whether or not that survives to this temperature.", "The force constants were fitted to the forces in 86 randomly displaced supercells, with Born charges found by perturbation theory with r²SCAN.", "The strongest bonds set the cubic forces' share, which says little of a loosely held atom.", "The carriers' medians are weighted by the heat that each mode carries, and that of the free path needn't be the product of the other two. These medians follow whichever modes still carry the heat, so more scattering can raise them.", "Branches are counted from the lowest at each wavevector.", "The phonons' mesh has 490 wavevectors, and a listed mode's share of the heat is that of all its equivalent wavevectors together. The modes nearest Γ also stand for the longer waves that the mesh misses, so their shares, and those of the lowest frequencies, depend on the mesh.", "Tunnelling between branches is in the conductivity, and is left out of the shares of the heat and of the medians.", "Wavevectors q are in the reciprocal axes of the conventional cell.", "The values leave out spin–orbit coupling.", "The remaining notes are on the crystal's structure and ground state.", "The gap in r²SCAN is typically 20 to 30% too narrow, by our tests."], "structure": {"cell": {"a": 6.823, "b": 9.149, "c": 7.228, "beta": 113.55}, "sites": [["Sr", "4e", 0, 0.3383, 0.25], ["Sn", "4a", 0, 0, 0], ["Si", "4e", 0, 0.686, 0.25], ["O", "4e", 0, 0.079, 0.25], ["O", "8f", 0.1, 0.2109, 0.6223], ["O", "8f", 0.1796, 0.4239, 0.9085]], "relaxed_in": "r²SCAN", "starting_structure": "a calculated one from the Alexandria database"}, "values": {"conductivity_W_per_m_K": 2.9, "conductivity_by_axis_W_per_m_K": {"a": 3.1, "b": 2.7, "c": 2.3}, "principal_conductivities_W_per_m_K": [2.1, 2.7, 4.0], "isotopically_pure_conductivity_W_per_m_K": 3.0, "conductivity_in_100_nm_grains_W_per_m_K": 2.3, "conductivity_by_axis_within_one_100_nm_grain_W_per_m_K": {"a": 2.4, "b": 2.3, "c": 2.0}, "frequency_below_which_heat_is_carried_in_100_nm_grains_cm-1": {"50%": 102, "90%": 317}, "percent_of_heat_by_the_lowest_three_branches_in_100_nm_grains": 36, "lattice_thermal_diffusivity_mm2_per_s": 1.3, "isochoric_heat_capacity_MJ_per_m3_K": 2.29, "heat_carriers": {"median_free_path_nm": 7.0, "median_speed_km_per_s": 2.8, "median_lifetime_ps": 2.6, "percent_of_heat_capacity_that_carries_half_the_heat": 1.6}, "frequency_below_which_heat_is_carried_cm-1": {"50%": 82, "90%": 274}, "percent_of_heat_by_frequency_cm-1": {"0 to 50": 37, "50 to 100": 23, "100 to 150": 18, "150 to 200": 8, "200 to 250": 4, "250 to 300": 2, "300 to 350": 2, "350 to 400": 2, "400 to 450": 0, "over 450": 5}, "percent_of_heat_by_branch": {"1": 12, "2": 26, "3": 10, "4": 8, "5": 13, "6": 4, "7 to 48": 27}, "modes_that_carry_the_most_heat": [{"branch": 2, "at": "q = (0, 0, 1/7)", "equivalent_wavevectors": 2, "frequency_cm-1": 28, "speed_km_per_s": 4.7, "lifetime_ps": 55, "percent_of_heat": 6.8}, {"branch": 2, "at": "q = (1/7, 0, 0)", "equivalent_wavevectors": 2, "frequency_cm-1": 27, "speed_km_per_s": 3.6, "lifetime_ps": 57, "percent_of_heat": 4.2}, {"branch": 2, "at": "q = (0, 1/5, 0)", "equivalent_wavevectors": 2, "frequency_cm-1": 27, "speed_km_per_s": 3.5, "lifetime_ps": 51, "percent_of_heat": 3.7}, {"branch": 1, "at": "q = (1/7, 0, 0)", "equivalent_wavevectors": 2, "frequency_cm-1": 22, "speed_km_per_s": 2.6, "lifetime_ps": 70, "percent_of_heat": 2.9}, {"branch": 2, "at": "q = (1/7, 1/5, 0)", "equivalent_wavevectors": 4, "frequency_cm-1": 47, "speed_km_per_s": 4.3, "lifetime_ps": 13, "percent_of_heat": 2.5}, {"branch": 2, "at": "q = (0, 1/5, 1/7)", "equivalent_wavevectors": 4, "frequency_cm-1": 39, "speed_km_per_s": 3.5, "lifetime_ps": 17, "percent_of_heat": 2.1}, {"branch": 2, "at": "q = (1/7, 1/5, −1/7)", "equivalent_wavevectors": 4, "frequency_cm-1": 40, "speed_km_per_s": 3.2, "lifetime_ps": 19, "percent_of_heat": 1.9}, {"branch": 5, "at": "q = (0, 1/5, 0)", "equivalent_wavevectors": 2, "frequency_cm-1": 57, "speed_km_per_s": 7.7, "lifetime_ps": 5.0, "percent_of_heat": 1.8}], "heat_capacity_weighted_anharmonic_linewidth_percent_of_frequency": 3.0, "cubic_forces_at_classical_thermal_displacements_percent_of_harmonic": 14, "four_phonon_percent_of_heat_carrying_phonons_scattering": 12, "tunnelling_percent_of_conductivity": 13}, "ground_state": {"method": "r²SCAN", "program": "dft", "energy_above_hull_meV_per_atom": 7, "magnetic_order": "none"}, "notes_on_the_results": {"notes": ["The direction of the lowest principal value lies 20° from c.", "The conductivity would be 18% higher without four-phonon scattering, and 1% lower in the relaxation-time approximation.", "Our own correction for the longest sound waves, which phono3py's mesh samples poorly, gives 12% of the conductivity.", "The grains' walls are taken to scatter every phonon. The conductivity in grains includes 0.39 W/(m K) of tunnelling, which was calculated again with the walls' scattering added to the modes' widths. The values by axis within one grain include tunnelling.", "Tunnelling isn't calculated again for the mean values without four-phonon scattering and with one isotope of each element, but is held at 0.39 W/(m K).", "By the fitted force constants, the lowest optical mode at Γ is 51 cm⁻¹, moving the atoms mostly along c, with 94% of its kinetic energy on Sr; and the lowest mode of the waves that double the cell, at q = (1/2, 1/2, 1/2), is 33 cm⁻¹, with 75% of its kinetic energy on Sr and 16% on O. Under 40 cm⁻¹ the fit can be off by tens of cm⁻¹, and can hide a weak instability. A mode can be low because its atoms are heavy, so these shares needn't show which atom is held most loosely.", "A separate calculation of its harmonic spectrum, by frozen waves, found no imaginary mode at its own wavevectors."]}, "run_times": {"this_property": ["Drawing of randomly displaced supercells: 1 s on 4 vCPUs (AMD EPYC).", "r²SCAN single point, 70 runs: from 8 s (48 atoms, 12 k-points) to 18 s (80 atoms, 9 k-points) on 16 vCPUs (AMD EPYC), summing to 14 min.", "r²SCAN single point, 20 runs: from 10 s (48 atoms, 6 k-points) to 20 s (64 atoms, 4 k-points) on 4 vCPUs (AMD EPYC), summing to 5.2 min.", "r²SCAN DFPT permittivity and Born charges with their ground state (16 atoms, 48 k-points, further k-points of its own for the field's response): 18 s on 16 vCPUs (AMD EPYC).", "phono3py and FourPhonon, phonon Boltzmann transport with three-phonon scattering and randomly sampled four-phonon processes, after a fit of force constants to given forces (16 atoms, 490 three-phonon q-points): 8.8 min on 16 vCPUs (AMD EPYC).", "Together these used 6.4 vCPU-hours."]}}